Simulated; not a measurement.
{"formula": "Na3Y3PaSe8", "space_group": "R-3m", "property": "effective masses", "method": {"name": "r²SCAN+rVV10 without spin–orbit coupling or phonons, as the bare bands' conductivity masses, averaged over each edge's carriers at 300 K", "program": "The DFT code and BoltzTraP2 26.3.1", "known_error": "We have no test on magnets or on bands as narrow as its holes', whose masses depend strongly on the functional, and whose real carriers often hop as small polarons."}, "notes": ["A carrier's mass is the harmonic mean over directions.", "The distance to the next band is the least at one k-point, among the states within 0.1 eV of the edge.", "The masses are averaged over magnetic domains.", "The moments are held in their order, which a real crystal may have lost at 300 K. Another order, even of nearly the same energy, can halve or double a heavy mass.", "Values are capped at 50 mₑ. A heavier mass is only rough, and the interpolation's noise can make it far too light.", "In reality an actinide's 5f bands are much changed by spin–orbit coupling and by correlation, which are left out, so the figures for any edge that is made of them are only a rough guide.", "The remaining notes are on the crystal's structure and ground state.", "Few compounds of Pa have been made, so a missing competing phase is likelier than usual.", "A partly filled 5f shell has several states in r²SCAN, and a calculation can end in one that is up to 0.1 eV per atom above the lowest, with another gap and another ranking of the magnetic orders.", "r²SCAN puts the filled 5f levels of protactinium too high and the empty ones too low, so the real gap may be much wider than r²SCAN's.", "With spin–orbit coupling a gap in r²SCAN+rVV10 is usually too narrow, so it needn't be nearer the real one than the gap without.", "r²SCAN+rVV10 can choose the wrong magnetic order, or give one to a crystal that really has none."], "caution": "Some of these results are doubtful; see the notes after them.", "structure": {"cell": {"a": 8.258, "c": 20.563}, "sites": [["Na", "9d", 0.5, 0, 0.5], ["Y", "9e", 0.5, 0, 0], ["Pa", "3a", 0, 0, 0], ["Se", "6c", 0, 0, 0.2556], ["Se", "18h", 0.1669, 0.8331, 0.0773]], "relaxed_in": "r²SCAN+rVV10", "starting_structure": "a calculated one from the Alexandria database"}, "values": {"electron_mass_mₑ": 0.9, "electron_masses_by_direction_mₑ": {"in the ab plane": 0.87, "along c": 0.96}, "electron_density_of_states_mass_mₑ": 0.97, "effective_density_of_conduction_states_at_300_K_per_cm3": 2.4e+19, "distance_to_the_next_conduction_band_of_its_spin_eV": 0.05, "hole_mass_mₑ": "over 50", "hole_masses_by_direction_mₑ": {"in the ab plane": "over 50", "along c": "over 50"}, "hole_density_of_states_mass_mₑ": 18, "effective_density_of_valence_states_at_300_K_per_cm3": 1.8e+21, "distance_to_the_next_valence_band_of_its_spin_eV": 1.74}, "ground_state": {"method": "r²SCAN+rVV10", "program": "dft", "energy_above_hull_meV_per_atom": 23, "magnetic_order": "antiferromagnetic", "kind_of_order_is_decided_in_this_method": false}, "notes_on_the_results": {"notes": ["Holes: 240 mₑ in the ab plane and 670 along c, with a harmonic mean of 310. Their density-of-states mass, with all bands and valleys, is 17.6 mₑ. At the edge's own wavevector, the next band of its spin lies 2.03 eV lower. Among the states within 0.1 eV of the edge, that vertical distance falls to about 1.74 eV.", "The gap of these bands, 0.64 eV, is well under HSE06's, 1.93, so their edges may be other states than the real ones, or have other shapes.", "The magnetic cell is twice as large as the crystal's primitive cell. That folds the bands, so the next band can be the same one, brought from another wavevector.", "The remaining notes are on the crystal's structure and ground state.", "The ground state's moments on protactinium are the spins alone, without the orbital moments that spin–orbit coupling brings. The real moments on protactinium, and their order, may be quite different, or they may vanish.", "The magnetic order is undecided, since the lowest states are too close to rank with confidence. The spins lie 8.3 Å or more apart and hardly couple, so they would be paramagnetic at all but the lowest temperatures.", "The gap depends on the order: in r²SCAN+rVV10 and on the same k-points, another state, with a net moment of 1.0 μB per formula unit, has a gap that is 0.05 eV narrower.", "The ground state's band edges weren't searched for again with spin–orbit coupling, so its gap with that may be too wide."]}, "run_times": {"this_property": ["r²SCAN+rVV10 single point with band energies, 5 runs (30 atoms, 64 k-points, spin-polarised): from 1.7 min (bands at 25 k-points) to 19 min (bands at 320 k-points) on 16 vCPUs (Intel Xeon), summing to 44 min.", "BoltzTraP2, band interpolation and Boltzmann transport (30 atoms, 14 bands, 348 irreducible k-points): 4 s on 4 vCPUs (AMD EPYC).", "Together these used 12 vCPU-hours."]}}